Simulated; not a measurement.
{"formula": "Li2TaNbO4", "space_group": "P-6m2", "property": "refractive index and optical absorption", "method": {"name": "r²SCAN by independent particles, moved to HSE06's gap, without excitons, local fields, phonons or spin–orbit coupling", "program": "dft", "known_error": "In our tests on 54 crystals with direct gaps over 1.2 eV, it missed the refractive index measured below the gap by 3% on average, while Abbe numbers were about a quarter too high, and absorption near the edge was often only half the measured."}, "notes": ["The onsets share the error of HSE06's gap. In our tests on 25 oxides of early transition metals to which it gave 2 to 4 eV, HSE06 missed the measured gap, mostly an edge of absorption, by 0.4 eV on average, and was usually too wide.", "The remaining notes are on the crystal's structure and ground state.", "The gap in r²SCAN is typically 20 to 30% too narrow, by our tests."], "caution": "Some of these results are doubtful; see the notes after them.", "values": {"refractive_index_at_long_wavelengths": 2.72, "electronic_permittivity": 7.39, "refractive_index_at_589_nm": 3.02, "refractive_index_at_589_nm_by_polarisation": {"across c": 3.38, "along c": 2.14}, "birefringence_at_long_wavelengths": 0.892, "birefringence_at_589_nm": 1.244, "abbe_number": null, "onset_of_direct_absorption_at_1_per_μm_eV": 2.24, "onset_above_band_gap_eV": 0.01, "onset_of_direct_absorption_at_10_per_μm_eV": 2.81, "direct_absorption_at_589_nm_per_μm": 0, "efficiency_of_an_ideal_solar_cell_0.5_μm_thick_by_direct_absorption_percent": 16.3}, "structure": {"cell": {"a": 2.897, "c": 10.46}, "sites": [["Li", "2g", 0, 0, 0.2504], ["Ta", "1c", "1/3", "2/3", 0], ["Nb", "1f", "2/3", "1/3", 0.5], ["O", "2h", "1/3", "2/3", 0.3733], ["O", "2i", "2/3", "1/3", 0.1274]], "relaxed_in": "r²SCAN", "starting_structure": "a calculated one from the Open Quantum Materials Database"}, "ground_state": {"method": "r²SCAN", "program": "dft", "energy_above_hull_meV_per_atom": 0, "magnetic_order": "none"}, "notes_on_the_results": {"notes": ["Every transition is moved up by 0.54 eV, which makes the least direct gap 2.23 eV, as in HSE06. That is also its band gap.", "The transition across r²SCAN's least direct gap, at Γ, is allowed: its Kane energy 2|p|²/m is 1.13 eV, as a mean over polarisations (1.7 across c and 0.00 along c). That is summed over the 2 transitions within about 0.03 eV of the lowest.", "Some polarisation reaches 1 per μm at 2.23 eV, and at 3.85 eV all of them do, a spread of 1.62 eV. By axis, it is first reached at 2.23 eV across c and 3.85 eV along c. In between, the strongest absorption falls back to 1.5 per μm, at 2.58 eV.", "Up to 9 eV, the mean ε₂, smoothed by 0.1 eV, has peaks of 12 at 4.5 eV and 2.6 at 7.0 eV.", "The mean index rises by 0.2953 from 656 to 486 nm, for an Abbe number of 6.9, which doesn't count, since the crystal absorbs at or near those wavelengths.", "Sunlight (AM1.5G) offers 10.0 mA/cm² above the band gap of 2.23 eV, of which a film 500 nm thick on a mirror, with no reflection at its front, absorbs 9.2. With only the radiative loss of a perfect absorber with that gap, a film's efficiency would be 16.3%.", "Spin–orbit coupling, which is left out, narrows the least direct gap by 0.06 eV, and may move the onsets by as much."]}, "run_times": {"this_property": ["HSE06 single point with band energies (8 atoms, 192 k-points, bands at 3 k-points): 13 s on 16 vCPUs (AMD EPYC).", "r²SCAN single point with independent-particle optics (8 atoms, 300 k-points, 58 bands, k·p interpolation between the k-points): 27 s on 4 vCPUs (AMD EPYC).", "r²SCAN single point with independent-particle optics (8 atoms, 300 k-points, 1 k-point for the optics, 22 empty bands): 7 s on 4 vCPUs (AMD EPYC).", "Together these used 5.7 vCPU-minutes."]}}